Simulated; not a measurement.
{"formula": "CoNi9Ga2", "space_group": "P4/mmm", "property": "plasma frequency and Fermi velocity", "method": {"name": "r²SCAN", "program": "The DFT code and BoltzTraP2 26.3.1", "known_error": "In our tests on 28 metals, its plasma frequencies missed the measured ones by 13% in the median and were mostly too high, most of all in the magnets Fe and FeSn, at 1.7 and 2.6 times the measured."}, "notes": ["BoltzTraP2 interpolated the bands from 371 irreducible k-points. The sums over the Fermi surface are at 300 K, without spin–orbit coupling. The plasma frequency is Drude's, unscreened. All electrons are taken to have one mean free path λ, which isn't calculated. Correlations that make electrons heavier are left out.", "These are the figures of the magnetic order that is given, and can change much with that order.", "The remaining notes are on the crystal's structure and ground state.", "r²SCAN puts the magnetic metals Cr, Fe and Co too low in energy beside many of their compounds, so one that has been made can seem unstable, most of all where that element is among its competing phases.", "r²SCAN can give a metal moments that are too large, or that the real one lacks, and can choose the wrong order."], "structure": {"cell": {"a": 3.518, "c": 10.597}, "sites": [["Co", "1a", 0, 0, 0], ["Ni", "1c", 0.5, 0.5, 0], ["Ni", "2e", 0, 0.5, 0.5], ["Ni", "2h", 0.5, 0.5, 0.3317], ["Ni", "4i", 0, 0.5, 0.1623], ["Ga", "2g", 0, 0, 0.3328]], "relaxed_in": "r²SCAN", "starting_structure": "a calculated one from the Alexandria database"}, "values": {"plasma_frequency_eV": 4.15, "rms_fermi_velocity_1e5_m_per_s": 3.51, "resistivity_times_mean_free_path_1e-16_ohm_m2": 12.4, "lowest_plasma_frequency_eV": 3.64, "highest_plasma_frequency_eV": 4.38, "resistivity_times_mean_free_path_along_best_axis_1e-16_ohm_m2": 11.0, "resistivity_times_mean_free_path_along_worst_axis_1e-16_ohm_m2": 16.8, "spin_polarisation_of_current_percent": 42}, "ground_state": {"method": "r²SCAN", "program": "dft", "energy_above_hull_meV_per_atom": 5, "magnetic_order": "ferromagnetic"}, "notes_on_the_results": {"notes": ["The plasma frequency is 4.38 eV in the ab plane and 3.64 along c, with a root mean square of 4.15.", "The resistivity times λ is 11.0 × 10⁻¹⁶ Ω m² in the ab plane and 16.8 along c, with a harmonic mean of 12.4.", "The mean plasma frequency is 3.50 eV for the majority spin and 2.23 eV for the minority spin, which add in squares. In these sums the two spins have 0.12 and 0.46 states per eV and atom, with root-mean-square velocities of 6.55 and 2.12 × 10⁵ m/s. With one relaxation time, the current's spin polarisation is 42%, in favour of the majority spin."]}, "run_times": {"this_property": ["r²SCAN single point with band energies, 6 runs (12 atoms, 726 k-points, spin-polarised): from 23 s (bands at 72 k-points) to 59 s (bands at 320 k-points) on 16 vCPUs, summing to 3.7 min.", "BoltzTraP2, band interpolation and Boltzmann transport, 3 runs (12 atoms): from 17 s (19 bands, 72 irreducible k-points) to 21 s (21 bands, 164 irreducible k-points) on 4 vCPUs (AMD EPYC), summing to 57 s.", "Together these used 63 vCPU-minutes."]}}